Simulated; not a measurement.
{"formula": "AgAuGa2S4", "space_group": "I-4", "property": "Bader charges", "method": {"name": "r²SCAN, with Bader's analysis of the density", "program": "our DFT code", "known_error": "In our tests on over 100 crystals, our DFT code's and VASP's mean charges of an element differed by 0.01 e in the median, and by about 0.3 e at most, in perchlorates, where our DFT code's match a calculation with all the electrons."}, "notes": ["A Bader charge is not an oxidation state: in a salt it's usually smaller, and in an alloy it also counts how the atoms share the space.", "Our own script averages the atoms' charges, and gives any maximum of the density on a bond between two like atoms of a non-metal or metalloid to those atoms.", "The values leave out spin–orbit coupling.", "The remaining notes are on the crystal's structure and ground state.", "r²SCAN puts Cu's and Ag's filled d levels too high, so such a compound's gap is typically 0.6 to 1.1 eV too narrow, and can close."], "structure": {"cell": {"a": 5.699, "c": 10.501}, "sites": [["Ag", "2a", 0, 0, 0], ["Au", "2c", 0, 0.5, 0.25], ["Ga", "2b", 0, 0, 0.5], ["Ga", "2d", 0, 0.5, 0.75], ["S", "8g", 0.2142, 0.2479, 0.6261]], "relaxed_in": "r²SCAN", "starting_structure": "a calculated one from the Open Quantum Materials Database"}, "values": {"mean_charges_e": {"Ag": 0.45, "Au": 0.2, "Ga": 1.32, "S": -0.82}, "mean_basin_volumes_Å3": {"Ag": 21.3, "Au": 24.9, "Ga": 12.5, "S": 24.8}}, "ground_state": {"method": "r²SCAN", "program": "our DFT code", "energy_above_hull_meV_per_atom": 53, "magnetic_order": "none"}, "run_times": {"this_property": ["Our DFT code, r²SCAN single point with Bader charges (8 atoms, 245 k-points): 13 s on 4 vCPUs (AMD EPYC)."]}}